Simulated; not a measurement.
{"title": "SiH₂Br₂(g) → SiH₂Br* + Br*, at whichever two nearby dimer atoms give the lowest path (bare Si and bare Si) on Si(001)-2×1", "sort": "dissociative adsorption", "process": "epitaxy on Si from the vapour, or its doping, pretreatment or contamination", "equation": "SiH₂Br₂(g) → SiH₂Br* + Br*", "surface": "Si(001)-2×1: rows of dimers, eight to a cell. It is clean. The site is whichever two nearby dimer atoms give the lowest path (Si and Si), which are bare. In the equation, * marks a group on the surface.", "molecules": ["dibromosilane"], "series": [{"series": "dissociative adsorption, as the reaction changes (crystal: Si; face: (001)-2×1; cover of the other sites: none; at whichever two nearby dimer atoms give the lowest path (bare Si and bare Si))", "what_changes": "the reaction", "here": "SiH₂Br₂(g) → SiH₂Br* + Br*"}, {"series": "dissociative adsorption, as the crystal changes (reaction: SiH₂Br₂(g) → SiH₂Br* + Br*; face: (001)-2×1; cover of the other sites: none; site: whichever two nearby dimer atoms give the lowest path)", "what_changes": "the crystal", "here": "Si, at whichever two nearby dimer atoms give the lowest path (bare Si and bare Si)"}], "method": {"slab": "The slab has 7 atomic layers, and was built at the bulk's r²SCAN+rVV10 lattice constants. Its lowest two layers are held, as is the underside's ending of H. The top's reconstruction and cover were chosen, and weren't tested against others. For this record DFT relaxed all but the 64 held atoms of the slab's 144 (Si₁₁₂H₃₂), in a periodic cell of 15.37 by 15.37 Å at 90° (2.36 nm²) that is 27.5 Å high.", "dft": "Plane-wave PAW DFT in our DFT code, with a cutoff of 510 eV (around which the plane waves fade out), the single k-point (0.25, 0.25), Gaussian smearing of 0.02 eV and a dipole correction. Each gas is one molecule in a box, at the same cutoff. Structures were converged on r²SCAN+rVV10's own forces, to 0.03 eV/Å unless a doubt says otherwise, by our optimiser, in which a learned potential only chooses the next point. Each energy is then a single point with a search for lower electronic states, magnetic ones included. The values in HSE06-D3(BJ), rev-vdW-DF2 and RPBE are such single points on r²SCAN+rVV10's structures, and not those methods' own minima or saddles. RPBE has no dispersion term, so can put a state that dispersion binds, as it does a large adsorbed molecule, far too high.", "search": "Paths were searched with the potential PET-MAD (PET-MAD-S 1.6, learned from r²SCAN without spin), with D3(BJ) added. From 10 choices of reacting atoms it relaxed 144 poses with the bonds half made, tried to climb from 27 of them to saddles, and drove the bonds from 10 other starts, and found 7 paths, repeats included. The choices were of these sorts: the two halves go to the two atoms of one dimer; the two halves go to neighbouring atoms of two dimers in one row; the two halves go to facing atoms of two dimer rows; the two halves go to opposite ends of two neighbouring dimers. 5 of the lowest paths were then tried in DFT. The record gives one that runs downhill from the gas if there is one, and otherwise the lowest, preferring those without side reactions. Each saddle has a negative curvature in DFT, and was followed down on both sides. A lower path, or another reaction altogether, may exist. Any barrier between the gas and the path's start wasn't searched for in DFT.", "zero_point_terms": "They are harmonic, from the vibrations of 11 atoms at and around the reacting bonds, with all the others held. Each is for r²SCAN+rVV10's own states, and needn't suit a method whose value is between others. ", "warnings": "The optimiser's points go through the program's interface for dynamics, which can warn of a trajectory's energy whenever the search jumps to an unrelated structure. A real change of electronic state at a given structure shows against its single point, and is then listed as a doubt."}, "known_errors": ["This sort of step missed our check against measurements. Against 3 measured activation energies of hydrides' and HCl's sticking on Si(001) and Ge(001), with zero-point terms added and the lowest of our mechanisms for each, r²SCAN+rVV10 was off by 0.33 eV on average (98% of their mean size), and too low in each. On the same structures the error was 0.26 eV (77%) in HSE06-D3(BJ), 0.21 eV (62%) in rev-vdW-DF2, 0.19 eV (57%) in RPBE. An apparent activation energy of sticking is only a rough measure of the saddle's energy from the gas.", "In 94 random steps of this kind, a second search with two to four times the tries found a path more than 0.1 eV lower, or one with no barrier, in 6, where barriers averaged 1.0 eV. Six slower ones hadn't ended, and neither search can find a mechanism that wasn't among its routes.", "On our structures, mostly of non-metals, VASP's single points repeated 133 of r²SCAN+rVV10's barriers to 0.008 eV on average (1% of their mean size), and 159 reaction energies to 0.012 eV (1%). A finer k-mesh moved such values by under 0.01 eV on average (under 1%), and by 0.17 eV at most.", "Energies are electronic ones, extrapolated to no smearing, with no zero-point, thermal or entropy terms and no spin–orbit coupling. They hold for this slab and coverage, and the slab's size wasn't varied for this case."], "reacting_bonds": {"site_and_mechanism": "the two halves go to the two atoms of one dimer", "bonds_to_form": ["Si145–Si11", "Br146–Si12"], "bonds_to_break": ["Si145–Br146"]}, "outcome": "One saddle was found on the path.", "values": [{"quantity": "barrier", "definition": "The energy of the saddle less that of the adsorbed complex. The path itself starts 0.04 eV above the latter, and no barrier between those two was calculated. In RPBE, another of the path's saddles or minima gives a larger value, which is the one given.", "eV": {"r²SCAN+rVV10": 0.08, "HSE06-D3(BJ)": 0.13, "rev-vdW-DF2": 0.13, "RPBE": 0.05}, "agreement": "The slab's 3 methods with dispersion span 0.05 eV.", "zero_point_term_to_add_eV": {"r²SCAN+rVV10": 0.0}}, {"quantity": "saddle's energy from the gas", "definition": "The energy of the saddle less that of the reactants apart. It's negative where the saddle lies below the gas's level.", "eV": {"r²SCAN+rVV10": -0.54, "HSE06-D3(BJ)": -0.73, "rev-vdW-DF2": -0.49, "RPBE": 0.06}, "agreement": "The slab's 3 methods with dispersion agree on the sign, and span 0.24 eV, or 44% of r²SCAN+rVV10's value. RPBE, without dispersion, has the opposite sign to r²SCAN+rVV10.", "zero_point_term_to_add_eV": {"r²SCAN+rVV10": 0.0}}, {"quantity": "reverse barrier", "definition": "The energy of the saddle less that of the path's end.", "eV": {"r²SCAN+rVV10": 2.04, "HSE06-D3(BJ)": 2.06, "rev-vdW-DF2": 1.94, "RPBE": 1.69}, "agreement": "The slab's 3 methods with dispersion span 0.12 eV, or 6% of r²SCAN+rVV10's value.", "zero_point_term_to_add_eV": {"r²SCAN+rVV10": -0.02}}, {"quantity": "largest rise", "definition": "Each method's own largest rise from one state to a later one, between the reactants and the products, among the states that it calculated. In r²SCAN+rVV10 it's from the adsorbed complex to the saddle.", "eV": {"r²SCAN+rVV10": 0.08, "HSE06-D3(BJ)": 0.13, "rev-vdW-DF2": 0.13, "RPBE": 0.19}, "agreement": "The slab's 3 methods with dispersion span 0.05 eV.", "zero_point_term_to_add_eV": {"r²SCAN+rVV10": 0.0}}, {"quantity": "adsorption energy", "definition": "The energy of the adsorbed complex less that of the reactants apart. It's negative where the gas binds, before it reacts. Only places near the reacting sites were searched.", "eV": {"r²SCAN+rVV10": -0.62, "HSE06-D3(BJ)": -0.86, "rev-vdW-DF2": -0.62, "RPBE": 0.19}, "agreement": "The slab's 3 methods with dispersion agree on the sign, and span 0.24 eV, or 39% of r²SCAN+rVV10's value. RPBE, without dispersion, has the opposite sign to r²SCAN+rVV10.", "zero_point_term_to_add_eV": {"r²SCAN+rVV10": 0.01}}, {"quantity": "reaction energy", "definition": "The energy of the path's end less that of the reactants apart. It's negative where the step releases energy. The product is the minimum in which this path ends, and may not be the lowest.", "eV": {"r²SCAN+rVV10": -2.58, "HSE06-D3(BJ)": -2.79, "rev-vdW-DF2": -2.42, "RPBE": -1.63}, "agreement": "The slab's 3 methods with dispersion agree on the sign, and span 0.37 eV, or 14% of r²SCAN+rVV10's value. RPBE, without dispersion, has the same sign as r²SCAN+rVV10.", "zero_point_term_to_add_eV": {"r²SCAN+rVV10": 0.02}}], "rate_constants": {"about": "log₁₀ of rates in s⁻¹ over one saddle at one site, by harmonic transition-state theory. Each takes its method's energies, and r²SCAN+rVV10's quantum vibrations of the atoms that the zero-point terms cover, with those under 50 cm⁻¹ raised to that. The spread is that of the methods with dispersion. It isn't the whole error, since tunnelling, other paths, anharmonic motion and the other atoms' entropy are left out. None is given where a barrier is too low for the theory, or from a molecule that the method binds by under 3kT. They haven't been checked against measurements, and aren't rates of growth or etching.", "tables": [{"of": "From the gas over the saddle. It's for a free site and an ideal gas at 1 Torr, and holds while adsorbed molecules mostly desorb again. None is given where they would mostly fill the site.", "rates": [{"celsius": 400, "log10_per_second": {"r²SCAN+rVV10": 4.0, "HSE06-D3(BJ)": null, "rev-vdW-DF2": 3.6, "RPBE": -0.5}}, {"celsius": 600, "log10_per_second": {"r²SCAN+rVV10": 3.3, "HSE06-D3(BJ)": 4.4, "rev-vdW-DF2": 3.0, "RPBE": -0.2}, "spread_in_decades": 1.4}, {"celsius": 800, "log10_per_second": {"r²SCAN+rVV10": 2.9, "HSE06-D3(BJ)": 3.8, "rev-vdW-DF2": 2.6, "RPBE": 0.1}, "spread_in_decades": 1.2}, {"celsius": 1000, "log10_per_second": {"r²SCAN+rVV10": 2.6, "HSE06-D3(BJ)": 3.4, "rev-vdW-DF2": 2.4, "RPBE": 0.3}, "spread_in_decades": 1.0}]}, {"of": "From the adsorbed complex over the saddle. The molecule can desorb instead, so this doesn't rank gases by how readily they react. In RPBE another saddle or minimum gives a larger rise, so there the step is probably slower.", "rates": [{"celsius": 400, "log10_per_second": {"r²SCAN+rVV10": 11.4, "HSE06-D3(BJ)": 11.1, "rev-vdW-DF2": 11.0, "RPBE": null}, "spread_in_decades": 0.4}, {"celsius": 600, "log10_per_second": {"r²SCAN+rVV10": 11.6, "HSE06-D3(BJ)": 11.3, "rev-vdW-DF2": 11.3, "RPBE": null}, "spread_in_decades": 0.3}, {"celsius": 800, "log10_per_second": {"r²SCAN+rVV10": 11.6, "HSE06-D3(BJ)": 11.4, "rev-vdW-DF2": 11.4, "RPBE": null}, "spread_in_decades": 0.2}, {"celsius": 1000, "log10_per_second": {"r²SCAN+rVV10": 11.7, "HSE06-D3(BJ)": 11.5, "rev-vdW-DF2": 11.5, "RPBE": null}, "spread_in_decades": 0.2}]}, {"of": "Backwards from the path's end over the saddle. ", "rates": [{"celsius": 400, "log10_per_second": {"r²SCAN+rVV10": -2.8, "HSE06-D3(BJ)": -3.0, "rev-vdW-DF2": -2.0, "RPBE": -0.2}, "spread_in_decades": 1.0}, {"celsius": 600, "log10_per_second": {"r²SCAN+rVV10": 0.7, "HSE06-D3(BJ)": 0.6, "rev-vdW-DF2": 1.3, "RPBE": 2.7}, "spread_in_decades": 0.7}, {"celsius": 800, "log10_per_second": {"r²SCAN+rVV10": 2.9, "HSE06-D3(BJ)": 2.8, "rev-vdW-DF2": 3.4, "RPBE": 4.5}, "spread_in_decades": 0.6}, {"celsius": 1000, "log10_per_second": {"r²SCAN+rVV10": 4.4, "HSE06-D3(BJ)": 4.3, "rev-vdW-DF2": 4.8, "RPBE": 5.8}, "spread_in_decades": 0.5}]}]}, "notes": ["A separate search over sites and conformers found no product of this equation alone that lies more than 0.05 eV below this path's.", "HSE06-D3(BJ)'s values are less sure, since the program warned of the surface before the step, the path's start, the saddle, the path's end and the adsorbed complex (dispersion reference change)."], "states": {"about": "All of these are r²SCAN+rVV10's, unless a key names another method. An atom's number is its place in the cell, and a bonded neighbour is any atom within about 1.3 times the sum of the covalent radii, which at a saddle can be a mere contact. Energies count from the surface before the step, with any arriving gas far away. An imaginary wavenumber is from DFT's curvature along a direction that the optimiser's model gave, so its size is a lower limit. Stiff vibrations are the harmonic ones above 1300 cm⁻¹, of the atoms around the reacting bonds alone. Bader's charges are left out where their basins were doubtful, and on a slab with covalent bonds between like atoms, where their signs can mislead. Löwdin's are on another scale, and are too positive by the electrons that their orbitals miss, as their mean shows. A slab's gap and edges are those of the whole thin slab at its k-points, surface states and underside included, so they aren't the material's own. Those points omit Γ, so they can overstate even the slab's gap, and serve only to compare states. Where a molecule has no bound empty level, its LUMO is a state of its box. The dipole is the whole cell's, and is positive where its positive end is on top.", "in_order": [{"state": "the surface before the step", "is": "a minimum", "bonded_neighbours_Å": {"Si11": "Si12 2.34, Si23 2.39, Si27 2.39", "Si12": "Si24 2.33, Si28 2.33, Si11 2.34"}, "loewdin_charges_e": {"Si11": -0.12, "Si12": 0.24, "mean of all atoms": 0.04}, "gap_eV": {"r²SCAN+rVV10": 0.58, "HSE06-D3(BJ)": 0.96}, "band_edges_from_the_vacuum_eV": {"r²SCAN+rVV10": {"highest_filled": -5.34, "lowest_empty": -4.76}, "HSE06-D3(BJ)": {"highest_filled": -5.51, "lowest_empty": -4.55}}, "dipole_e_Å": -0.33}, {"state": "the arriving gas", "is": "a molecule of SiH₂Br₂", "lengths_Å": {"Si145–Br146": 2.2}, "stiff_vibrations_per_cm": [2257, 2273], "bonded_neighbours_Å": {"Si145": "H148 1.47, H149 1.47, Br146 2.20, Br147 2.20", "Br146": "Si145 2.20"}, "loewdin_charges_e": {"Si145": 0.82, "Br146": -0.19, "mean of all atoms": 0.06}, "homo_lumo_gap_eV": {"r²SCAN+rVV10": 6.38, "HSE06-D3(BJ)": 7.02}}, {"state": "the adsorbed complex", "is": "a minimum off the path, the lowest that was found with the gas whole, which may lie at another site", "energy_eV": -0.62, "lengths_Å": {"Si145–Br146": 2.28, "Br146–Si11": 2.7, "H149–Si23": 2.79}, "stiff_vibrations_per_cm": [2233, 2288], "bonded_neighbours_Å": {"Si11": "Si23 2.35, Si27 2.35, Si12 2.40, Br146 2.70", "Si23": "Si11 2.35, Si39 2.35, Si7 2.39, Si38 2.39", "Si145": "H149 1.47, H148 1.48, Br147 2.18, Br146 2.28", "Br146": "Si145 2.28, Si11 2.70", "H149": "Si145 1.47"}, "loewdin_charges_e": {"Si11": 0.22, "Si23": 0.03, "Si145": 0.78, "Br146": -0.03, "H149": -0.08, "mean of all atoms": 0.04}, "gap_eV": {"r²SCAN+rVV10": 0.63, "HSE06-D3(BJ)": 1.0}, "dipole_e_Å": -0.04, "other_bonds_since_the_reactants": "Si11–Br146 formed"}, {"state": "the path's start", "is": "a minimum", "energy_eV": -0.58, "lengths_Å": {"Si145–Si11": 3.5, "Br146–Si12": 2.62, "Si145–Br146": 2.29}, "stiff_vibrations_per_cm": [2273, 2314], "bonded_neighbours_Å": {"Si11": "Si23 2.39, Si27 2.39, Si12 2.40", "Si12": "Si28 2.35, Si24 2.35, Si11 2.40, Br146 2.62", "Si145": "H149 1.47, H148 1.47, Br147 2.20, Br146 2.29", "Br146": "Si145 2.29, Si12 2.62"}, "loewdin_charges_e": {"Si11": -0.21, "Si12": 0.23, "Si145": 0.79, "Br146": 0.0, "mean of all atoms": 0.04}, "gap_eV": {"r²SCAN+rVV10": 0.62, "HSE06-D3(BJ)": 1.0}, "dipole_e_Å": 0.07}, {"state": "the saddle", "is": "a saddle", "energy_eV": -0.54, "lengths_Å": {"Si145–Si11": 2.99, "Br146–Si12": 2.51, "Si145–Br146": 2.33}, "angles_deg": {"Br146–Si145–Si11": 83, "Si145–Br146–Si12": 98}, "imaginary_wavenumber_per_cm": 48, "stiff_vibrations_per_cm": [2245, 2306], "bonded_neighbours_Å": {"Si11": "Si27 2.37, Si23 2.38, Si12 2.38", "Si12": "Si28 2.35, Si24 2.35, Si11 2.38, Br146 2.51", "Si145": "H149 1.47, H148 1.47, Br147 2.25, Br146 2.33", "Br146": "Si145 2.33, Si12 2.51"}, "loewdin_charges_e": {"Si11": -0.18, "Si12": 0.23, "Si145": 0.74, "Br146": 0.03, "mean of all atoms": 0.04}, "gap_eV": {"r²SCAN+rVV10": 0.63, "HSE06-D3(BJ)": 1.01}, "dipole_e_Å": -0.24}, {"state": "the path's end", "is": "a minimum", "energy_eV": -2.58, "lengths_Å": {"Si145–Si11": 2.34, "Br146–Si12": 2.25, "Si145–Br146": 4.17}, "stiff_vibrations_per_cm": [2209, 2244], "bonded_neighbours_Å": {"Si11": "Si145 2.34, Si23 2.35, Si27 2.37, Si12 2.41", "Si12": "Br146 2.25, Si24 2.36, Si28 2.36, Si11 2.41", "Si145": "H148 1.48, H149 1.48, Br147 2.33, Si11 2.34", "Br146": "Si12 2.25"}, "loewdin_charges_e": {"Si11": -0.01, "Si12": 0.3, "Si145": 0.55, "Br146": -0.19, "mean of all atoms": 0.04}, "gap_eV": {"r²SCAN+rVV10": 0.64, "HSE06-D3(BJ)": 1.02}, "dipole_e_Å": -0.13, "other_bonds_since_the_reactants": "Si7–Br147 formed"}]}, "structures": {"about": "Positions in Å of the reacting groups and the atoms that hold them, with the vacuum along +z. The slab is periodic in its plane, so two bonded atoms may be printed a cell apart. The minima and saddles are r²SCAN+rVV10's.", "the path's start": "Si7 8.68 3.84 14.53; Si11 8.31 7.68 15.28; Si12 10.64 7.69 14.70; Si23 7.80 5.87 13.80; Si24 11.41 5.67 13.78; Si27 7.80 9.49 13.81; Si28 11.41 9.71 13.77; Si145 9.95 8.42 18.28; Br146 11.76 7.70 17.06; Br147 10.80 9.08 20.20; H148 9.38 9.56 17.55; H149 9.10 7.24 18.49", "the saddle": "Si7 8.69 3.84 14.53; Si11 8.35 7.69 15.19; Si12 10.69 7.69 14.71; Si23 7.79 5.85 13.79; Si24 11.42 5.66 13.78; Si27 7.79 9.52 13.79; Si28 11.42 9.71 13.78; Si145 9.19 8.11 18.03; Br146 11.31 7.72 17.15; Br147 9.86 8.53 20.13; H148 8.67 9.41 17.58; H149 8.42 6.87 18.16", "the path's end": "Si7 8.66 3.89 14.73; Si11 8.47 7.61 14.91; Si12 10.88 7.65 14.92; Si23 7.84 5.76 13.60; Si24 11.43 5.67 13.77; Si27 7.77 9.57 13.79; Si28 11.41 9.67 13.80; Si145 7.48 6.97 16.93; Br146 11.59 7.64 17.05; Br147 7.55 4.65 17.05; H148 8.10 7.36 18.21; H149 6.02 7.23 16.97"}, "run_times": ["relaxations with the learned potential PET-MAD and D3(BJ) (144 atoms): 34 s on 8 vCPUs (AMD EPYC).", "r²SCAN+rVV10 relaxation in our DFT code, with the learned potential PET-MAD choosing the steps, 12 runs (144 to 149 atoms): 44 to 462 s each on 16 vCPUs (AMD EPYC, Intel Xeon).", "r²SCAN+rVV10 single point in our DFT code, with a search for lower electronic states, 15 runs (144 to 149 atoms): 110 to 415 s each on 16 vCPUs (AMD EPYC, AMD EPYC 9755, Intel Xeon).", "search for the step's paths with the learned potential PET-MAD and D3(BJ) (149 atoms): 6,647 s on 16 vCPUs (AMD EPYC).", "r²SCAN+rVV10 relaxation of a molecule in our DFT code, with the learned potential PET-MAD choosing the steps (5 atoms): 19 s on 8 vCPUs (AMD EPYC).", "r²SCAN+rVV10 single point of a molecule in our DFT code, with a search for lower electronic states (5 atoms): 18 s on 8 vCPUs (AMD EPYC).", "r²SCAN+rVV10 search for saddles and their ends in our DFT code, with the learned potential PET-MAD choosing the steps (149 atoms): 3,974 s on 16 vCPUs (Intel Xeon).", "rev-vdW-DF2 single point of a molecule in our DFT code, with a search for lower electronic states (5 atoms): 23 s on 8 vCPUs (Intel Xeon).", "RPBE single point of a molecule in our DFT code, with a search for lower electronic states (5 atoms): 11 s on 8 vCPUs (Intel Xeon).", "HSE06-D3(BJ) single point of a molecule in our DFT code, with a search for lower electronic states (5 atoms): 27 s on 8 vCPUs (Intel Xeon).", "rev-vdW-DF2 single point in our DFT code, with a search for lower electronic states (144 atoms): 59 s on 16 vCPUs (AMD EPYC).", "RPBE single point in our DFT code, with a search for lower electronic states (144 atoms): 51 s on 16 vCPUs (AMD EPYC).", "HSE06-D3(BJ) single point in our DFT code, with a search for lower electronic states (144 atoms): 22 s on one H200.", "rev-vdW-DF2 single points on 4 structures in our DFT code, with a search for lower electronic states (149 atoms): 298 s on 16 vCPUs (AMD EPYC).", "RPBE single points on 4 structures in our DFT code, with a search for lower electronic states (149 atoms): 229 s on 16 vCPUs (AMD EPYC).", "HSE06-D3(BJ) single points on 4 structures in our DFT code, with a search for lower electronic states (149 atoms): 101 s on one H100.", "r²SCAN+rVV10 force constants by finite differences in our DFT code, 5 runs (144 to 149 atoms): 368 to 1,335 s each on 16 vCPUs (AMD EPYC, Intel Xeon).", "r²SCAN+rVV10 force constants by finite differences in our DFT code (5 atoms): 123 s on 8 vCPUs (Intel Xeon).", "search for the lowest product with the learned potential PET-MAD and D3(BJ) (149 atoms): 498 s on 16 vCPUs (AMD EPYC)."]}